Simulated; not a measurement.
{"material": "amorphous Sb₅₉Se₄₁", "nominal_atomic_percent": {"Sb": 59.0, "Se": 41.0}, "how_its_cells_were_made": "A learned potential (a NEP) cooled 6 melts of about 100 atoms (starting temperature 1200 K) at 0.7 to 6.3 K/ps, under 0.3 GPa, and another, PET-MAD, annealed them. VASP, in r²SCAN+rVV10 without spin, then relaxed each glass's atoms and volume at 0 K. The melts were cooled under a load, which was chosen to bring six trial glasses near their measured densities. So fast a quench leaves more disorder than a real glass has, and the composition may really crystallise or unmix.", "cell": "Number 1 of 6. One cell's values scatter about the glass's.", "atoms_in_the_cell": {"Sb": 58, "Se": 40}, "structure": {"method": "A learned potential's quench, last relaxed in r²SCAN+rVV10 by our DFT code.", "cubic_cell_side_angstrom": 14.588, "positions_angstrom": {"Sb": [[10.41, 5.28, 10.33], [1.03, 9.23, 7.38], [14.49, 2.22, 8.76], [6.86, 8.86, 0.27], [1.46, 5.27, 13.05], [9.35, 3.71, 2.18], [12.16, 7.26, 6.33], [3.24, 5.65, 8.98], [6.11, 14.24, 0.98], [7.65, 9.9, 8.17], [8.08, 7.0, 4.9], [3.67, 1.76, 13.96], [4.94, 1.85, 3.28], [3.91, 4.04, 4.9], [1.51, 12.7, 0.44], [2.96, 8.16, 14.32], [14.3, 10.11, 4.93], [5.58, 3.81, 13.7], [5.45, 5.67, 1.32], [0.32, 7.73, 3.43], [4.64, 10.56, 14.1], [1.97, 12.01, 4.67], [1.31, 2.42, 12.41], [11.41, 10.04, 5.78], [7.84, 0.62, 12.05], [11.31, 8.77, 0.23], [1.77, 6.95, 5.76], [6.22, 10.42, 3.74], [0.6, 9.17, 12.91], [2.81, 5.01, 2.36], [7.51, 2.01, 0.01], [2.45, 9.31, 2.33], [13.22, 8.41, 8.81], [6.6, 4.31, 10.12], [7.09, 1.13, 8.01], [9.82, 5.27, 6.43], [7.07, 8.46, 11.94], [6.49, 12.84, 13.07], [12.18, 12.26, 14.58], [0.13, 13.04, 10.95], [4.56, 14.03, 4.89], [13.22, 5.48, 12.91], [4.74, 7.59, 6.04], [12.1, 0.8, 2.06], [10.94, 1.34, 10.99], [9.06, 10.54, 12.04], [11.95, 11.07, 8.78], [0.85, 13.95, 6.69], [8.75, 13.32, 1.79], [12.74, 13.96, 5.65], [6.99, 4.64, 3.61], [10.61, 7.29, 3.51], [4.13, 13.78, 11.7], [0.01, 4.62, 5.63], [10.54, 2.68, 13.6], [2.41, 2.2, 1.91], [4.7, 11.76, 9.63], [9.13, 14.36, 6.42]], "Se": [[10.11, 13.96, 14.14], [2.25, 2.38, 9.97], [1.84, 2.76, 5.9], [5.38, 4.35, 7.84], [9.74, 2.95, 9.37], [1.12, 13.66, 2.83], [0.07, 10.58, 0.75], [4.14, 8.06, 8.56], [12.88, 3.51, 14.52], [10.98, 4.32, 4.22], [8.0, 2.04, 5.79], [13.19, 2.74, 10.95], [4.76, 0.04, 7.39], [9.63, 1.1, 3.03], [13.55, 7.32, 0.16], [14.04, 14.06, 13.95], [5.56, 1.28, 10.93], [0.19, 12.1, 8.41], [8.73, 10.72, 0.27], [10.68, 8.45, 12.37], [13.9, 4.67, 8.1], [8.77, 10.69, 6.04], [6.9, 13.01, 4.58], [12.06, 12.84, 2.53], [1.89, 11.29, 11.74], [4.63, 8.05, 3.16], [9.76, 6.84, 1.11], [4.56, 5.53, 11.2], [8.24, 6.28, 9.33], [4.93, 10.2, 6.03], [7.25, 12.15, 9.43], [11.48, 0.6, 7.54], [4.61, 11.72, 2.11], [4.78, 9.64, 11.38], [13.36, 1.45, 4.22], [1.3, 6.86, 11.01], [9.9, 9.42, 9.48], [12.58, 11.65, 11.34], [10.72, 9.95, 3.3], [9.49, 4.88, 12.74]]}}, "density": {"method": "The volume that VASP's r²SCAN+rVV10 gave after the learned potential's quench.", "known_error": "It was about 4% under the measured density in 32 chalcogenide glasses and films.", "g_per_cm3": 5.47}, "thermal_conductivity": {"method": "Calculated by the harmonic theory of Allen and Feldman, in r²SCAN+rVV10 without spin, by our plane-wave PAW DFT code. That relaxed the cell's atoms again at its volume, to 0.003 eV/Å, and found its force constants by perturbation theory, at 300 eV and Γ. They were interpolated to 4×4×4 wavevectors, with the long-ranged forces of the Born charges. A mode's diffusivity sums its couplings to the others by the heat flux, and we gave that sum's delta function a Gaussian's standard deviation of 0.32 meV, which is four spacings of the lower half of the modes. The modes have Bose–Einstein statistics, and the structure is frozen at every temperature. Anharmonicity, the long free paths of sound waves, any electrons' heat and a film's interfaces are left out.", "known_error": "It usually reads low, and it failed its check on changes. For about 35 chalcogenide glasses and films at room temperature, it gave a median of about 0.75 of the measured value, and 0.6 to 1.15 for eight in ten. Most bulk selenides read about 0.7, as did Ge₂Sb₂Te₅, the best-measured film, while one laboratory's films and two Te-rich glasses mostly read high. It followed the changes among bulk Ge–Ga–Se glasses, but among like tellurides it did worse than assuming none. Other temperatures are unchecked, and many such glasses soften or crystallise below 600 K.", "at_300_k_w_per_m_k": 0.154, "along_x_y_and_z_at_300_k_w_per_m_k": [0.154, 0.137, 0.17], "by_temperature_w_per_m_k": {"100 K": 0.141, "150 K": 0.149, "200 K": 0.152, "250 K": 0.153, "300 K": 0.154, "400 K": 0.155, "500 K": 0.155, "600 K": 0.156}}, "dielectric_response": {"method": "Perturbation theory in r²SCAN+rVV10 by our DFT code, on one shifted k-point, with the ions' part from the harmonic modes at Γ. One soft mode can dominate that part in a cell.", "known_error": "These weren't checked against measurements, and defect levels in a quenched cell's gap can inflate them. In 99 chalcogenide cells the electronic constant was a median 6% above that of a method in VASP, and the static one 9%. In this cell, the program warned that the k-points may be too few for this response.", "electronic_dielectric_constant": 15.7, "static_dielectric_constant": 33.0, "mean_born_charges_e": {"Sb": 1.67, "Se": -2.43}}, "notes_on_the_results": {"remarks": ["4 of the 6 melts showed Bragg peaks at first, and ended amorphous only when cooled again, faster."]}, "run_times": ["r²SCAN+rVV10 relaxation, perturbation theory with a field and Allen–Feldman sums in our DFT code (98 atoms): 1,159 s on 16 vCPUs (AMD EPYC)."]}